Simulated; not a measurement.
{"formula": "Ce4TiO4Se4", "space_group": "C2/m", "property": "magnetic ground state among collinear orders", "method": {"name": "r²SCAN", "program": "dft", "known_error": "On compounds of Ce, Yb and the actinides in our tests, it told rightly whether a magnet has a net moment or is an antiferromagnet in 29 of 41, and gave moments to 30 of 43 that have no magnetic order. Its competing phases and elements may have used any of our builds. Put on one zero, their energies agreed within 0.13 meV per atom in nine of ten, but about one magnetic run in fifty ended in another state."}, "notes": ["The moments are spins alone, and a site's is that within a sphere whose radius is about 0.4 of its atom's shortest bond.", "A label such as Ce1 counts that element's sites, in the structure's order.", "The polarisation is averaged over about 0.1 eV.", "r²SCAN leaves the 4f electron of trivalent Ce at the Fermi level, which can make an insulator a metal. A partly filled 4f shell has several states in r²SCAN, and a calculation can end in one that is up to 0.1 eV per atom above the lowest.", "r²SCAN can give a metal moments that are too large, or that the real one lacks, and can choose the wrong order.", "The moment on Ce is the spin alone, without the orbital moment, which opposes the spin and is usually larger."], "caution": "Some of these results are doubtful; see the notes after them.", "values": {"magnetic_order": "ferromagnetic", "kind_of_order_is_decided_in_this_method": false, "net_moment_μB_per_formula_unit": 4.0, "magnetisation_T": 0.17, "site_moments_μB": {"Ce1": 0.82, "Ce2": 0.86, "Ti": 0.28}, "spin_polarisation_at_fermi_level_percent": 100, "whole_band_gap_of_the_insulating_spin_eV": 1.63, "list_of_orders": [{"order": "parallel spins", "energy_meV_per_magnetic_atom": 0}, {"order": "spins opposed in none of the Ti–Ti pairs at 3.87 Å, all of the Ce1–Ce1 pairs at 3.76 Å, none of the Ce1–Ce2 pairs at 3.82 Å and none of the Ce2–Ce2 pairs at 3.81 Å", "energy_meV_per_magnetic_atom": 0.7}, {"order": "spins opposed in none of the Ti–Ti pairs at 3.87 Å, all of the Ce1–Ce1 pairs at 3.76 Å, none of the Ce1–Ce2 pairs at 3.82 Å and all of the Ce2–Ce2 pairs at 3.81 Å", "energy_meV_per_magnetic_atom": 2.9}, {"order": "spins opposed in all of the Ti–Ti pairs at 3.87 Å, half of the Ce1–Ce1 pairs at 3.76 Å, half of the Ce1–Ce2 pairs at 3.82 Å and none of the Ce2–Ce2 pairs at 3.81 Å", "energy_meV_per_magnetic_atom": 6.7}]}, "structure": {"cell": {"a": 16.34, "b": 3.872, "c": 9.854, "beta": 118.34}, "sites": [["Ce", "4i", 0.2225, 0, 0.3197], ["Ce", "4i", 0.4763, 0, 0.6718], ["Ti", "2a", 0, 0, 0], ["O", "4i", 0.0502, 0, 0.2199], ["O", "4i", 0.3173, 0, 0.5906], ["Se", "4i", 0.1167, 0, 0.6286], ["Se", "4i", 0.381, 0, 0.9796]], "relaxed_in": "r²SCAN", "starting_structure": "a calculated one, made by putting other elements into a structure from the Materials Project or the Crystallography Open Database and relaxing it with the learned potential PET-OMat"}, "ground_state": {"method": "r²SCAN", "program": "dft", "energy_above_hull_meV_per_atom": 0}, "notes_on_the_results": {"notes": ["By their coarse meshes of k-points, the list's energies can be several meV off.", "The magnetic order is undecided, since the lowest states are too close to rank with confidence. One of them has opposed spins and no net moment, and the values are for another.", "This is the lowest state found from 31 collinear starts. The list's distances and energies, per Ce, are from rougher runs with fewer k-points, on the structure relaxed from parallel spins. With the full k-points, and relaxed only where that promised a gain, the best other state lies 1.8 meV per Ce higher. The list leaves out further states, from +3.3 up.", "It is a half-metal, with its gap in the minority spin."]}}